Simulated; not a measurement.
{"property": "adsorption energy", "adsorbate": "NF3", "adsorbate_name": "nitrogen trifluoride", "adsorbate_formula": "F3N", "surface": "TiN(111), with a full layer of O in the places of the next N, and H on one O in three", "series": ["Adsorption of fluorinating gases on TiN(111), with a full layer of O in the places of the next N, and H on one O in three, changing the gas", "Adsorption of the compounds MF3 on TiN(111), with a full layer of O in the places of the next N, and H on one O in three, changing the central atom M", "Adsorption of NF3 on the metals, nitrides and oxides that meet in selective deposition, changing the surface", "Adsorption of NF3 on TiN(111), changing how the surface is ended"], "definition": "The energy of the slab with one adsorbate, less those of the relaxed clean slab and the free adsorbate, so that a negative one means binding. It has no zero-point, thermal or spin–orbit term.", "method": "Plane-wave PAW DFT, with a dipole correction and Gaussian smearing of 0.2 eV, extrapolated to none. r²SCAN+rVV10 relaxed the slabs at a cutoff of 570 eV with a shifted 2×2 mesh, and their energies are single points with a shifted 3×3 mesh. rev-vdW-DF2 and vdW-DF2 each relaxed the lowest structure and its references again, with no search of its own (so a looser form may be lower in it) and with the slab scaled to its own lattice, at 510 eV (570 for vdW-DF2). The free adsorbate is in a box, at Γ with 0.01 eV of smearing. The DFT code's cutoffs are the middle of a smooth edge, and its single points have its search for lower electronic states. The slab's runs have no spin.", "slab": "The slab was cut from the bulk crystal, with 7 atomic layers, of which 4 are Ti. The lowest 3 are held at the bulk's places. A held layer of O covers its back. Its cell has 48 Ti, 36 N, 24 O and 4 H, and one adsorbate on one side, which is 1.08 per nm².", "search": "The learned potential PET-MAD with D3 and another learned potential proposed poses from 208 starts and 48 further moves. DFT took a few steps in 12 trials, and went on to relax 5. The search was for the whole molecule, and didn't look for its reactions, whose products may lie much lower. Starts were put in contact, so a barrier may lie between the gas and a structure here.", "known_errors": "This sort of face wasn't checked against measurements. On others r²SCAN+rVV10 mostly bound small adsorbates too strongly, with mean errors of 23% for atoms, radicals and CO on bare metals, 31% for other molecules there and 41% on bare conducting compounds. Against the RPA on its own structures, on Cu, Ru, Mo and TiN, r²SCAN+rVV10 bound molecules more strongly by 0.42 eV on average (44%, in 38 cases), and atoms and radicals by 0.45 eV (12%, in 17). rev-vdW-DF2 did so by 21% and 13%. In 70 random cases, two searches that were at least as thorough as this one differed by over 0.05 eV in five (by up to 1.2 eV, or about 50%), and in a sixth only one of them found a minimum with the molecule whole. So a lower structure is missed in a few per cent or more. In 25 cases, 1.3 to 2 times the area moved the energy by 0.02 eV on average (1%), and 0.19 at most. On ten metallic faces two more held layers moved CO's and O's energies by 0.06 eV on average (2%), and by 0.13 at most.", "notes": ["The full, ordered layer is an idealised ending."], "adsorption_energy_eV": {"r²SCAN+rVV10": -0.26, "rev-vdW-DF2": -0.2, "vdW-DF2": -0.23}, "agreement": "The 3 functionals agree on the sign. They span 0.06 eV, or 23% of r²SCAN+rVV10's value.", "lower_product_from_another_start": {"about": "So in r²SCAN+rVV10 the whole adsorbate is at best metastable. The barrier to this wasn't calculated and may be high, and other products may lie lower.", "binding": "It is split into F2N (bonded to the surface's Ti) and F (bonded to the surface's Ti). Within the adsorbate 1 F–N bond opened. Within the slab 3 Ti–N bonds opened.", "energy_from_the_same_zero_eV": {"r²SCAN+rVV10": -3.47, "rev-vdW-DF2": -3.03, "vdW-DF2": -4.3}}, "in_r²SCAN+rVV10": {"geometry": {"about": "A bond here is a distance within 0.4 Å of the sum of two covalent radii, or 0.3 Å with H.", "binding": "No atom of it is within bonding distance of the surface, and it has no ordinary hydrogen bond.", "pair_that_comes_nearest_to_a_bond_ang": {"adsorbate N to surface O": 2.84}, "height_of_its_lowest_N_over_the_outermost_O_ang": 2.63, "its_most_changed_bonds_free_and_adsorbed_ang": {"F–N": [[1.381, 1.389], [1.381, 1.376], [1.381, 1.379]]}, "largest_move_in_the_slab_but_for_H_ang": {"Ti": 0.01}, "shortest_distance_to_its_periodic_images_ang": 8.21}, "parts_of_the_energy_eV": {"straining_the_slab": 0.0, "straining_the_adsorbate": 0.0, "joining_the_two_in_those_shapes": -0.26}, "rVV10's_term_within_the_whole_eV": -0.15, "bader_charges_e": {"net_on_the_adsorbate's_atoms": -0.01}, "dipole_of_the_free_adsorbate_debye": 0.22, "work_function_clean_and_covered_eV": [3.53, 3.65], "vibrations": {"about": "Harmonic and unscaled. The slab is fixed. Modes against the surface are rough, and those under 100 cm⁻¹ aren't listed.", "free_per_cm": [1048, 856, 853, 647, 484, 484], "adsorbed_per_cm": [1041, 847, 839, 647, 486, 484], "change_of_zero_point_energy_on_adsorption_eV": 0.01}, "structure": {"about": "In Å, from the slab's nearest atom, with z along the outward normal.", "cell_ang": [[10.347, 0.0, 0.0], [-5.174, 8.961, 0.0], [0.0, 0.0, 27.0]], "adsorbate": ["N 0.19 2.00 1.59", "F 1.22 2.91 1.62", "F -0.91 2.82 1.73", "F 0.27 1.45 2.87"], "nearest_atoms_of_the_slab": ["H 0.00 0.00 0.00", "H 2.56 4.43 0.00", "O -0.01 2.95 -1.08", "H -2.59 4.43 0.00", "O -0.01 -0.03 -0.96", "O 2.57 4.44 -0.96", "O 2.57 1.46 -1.07", "O -2.59 1.46 -1.07", "O -2.60 4.44 -0.96", "Ti 0.89 1.53 -2.09"]}}, "as_the_other_functionals_relaxed_it": {"rev-vdW-DF2": {"lattice_longer_by_percent": 0.1, "distance_from_its_N_to_O_ang": 2.95}, "vdW-DF2": {"lattice_longer_by_percent": 2.5, "distance_from_its_N_to_O_ang": 2.86}}, "orbital_levels_from_the_vacuum_eV": {"about": "An empty level within 1.2 eV of the vacuum is left out.", "r²SCAN+rVV10": {"free_adsorbate": {"highest_filled": -9.03}}}, "runs_below": "They are those on the slab with its adsorbate, and any that ran out of memory. The references' had like inputs, and are left out with their warnings. The first steps were stopped after six on purpose, which the DFT code can call a failure.", "run_times": ["relaxations with a learned potential, and not DFT (116 atoms): 25 s on one shared H100.", "search for poses with the learned potential PET-MAD-S 1.6.0 and D3 (116 atoms): 1,011 s on 16 vCPUs (AMD EPYC).", "r²SCAN+rVV10 first steps from several poses in the DFT code, 4 runs (116 atoms): 264 to 968 s each on 8 vCPUs (AMD EPYC, Intel Xeon).", "r²SCAN+rVV10 relaxation, 2 runs (116 atoms): 86 to 469 s each on 8 vCPUs (AMD EPYC, Intel Xeon).", "r²SCAN+rVV10 forces at displaced structures, for vibrations, in the DFT code (116 atoms): 1,338 s on 8 vCPUs (AMD EPYC).", "r²SCAN+rVV10 single point, 5 runs (116 atoms): 324 to 722 s each on 8 vCPUs (AMD EPYC, Intel Xeon).", "rev-vdW-DF2 relaxation, 2 runs (116 atoms): 118 to 206 s each on 8 vCPUs (AMD EPYC, Intel Xeon).", "rev-vdW-DF2 single point, 2 runs (116 atoms): 113 to 175 s each on 8 vCPUs (AMD EPYC, Intel Xeon).", "vdW-DF2 relaxation, 2 runs (116 atoms): 225 to 430 s each on 8 vCPUs (AMD EPYC).", "vdW-DF2 single point, 2 runs (116 atoms): 121 to 269 s each on 8 vCPUs (AMD EPYC, Intel Xeon)."]}